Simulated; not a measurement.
{"formula": "Hg2Ru2O7", "space_group": "Fd-3m", "property": "Mössbauer parameters", "of": {"nucleus": "99Ru"}, "method": {"name": "r²SCAN", "program": "dft", "known_error": "In our tests its isomer shifts missed 11 measured ones by 0.06 mm/s on average, of a range of 1.9."}, "notes": ["The parameters are for atoms at rest. Velocities are for the γ ray of 89.4 keV. The coupling is eQVzz, for the excited level's tabulated quadrupole moment Q of +231 mb (Stone, IAEA, INDC(NDS)-0833, 2021).", "The hyperfine field rests on the calculated magnetic order, leaves out its orbital and dipolar parts, which can be as large, and isn't given as a value. In our tests on two oxides, with parallel spins, it was 0.9 and 2.9 times the measured one.", "The isomer shift is against Ru metal, from the density at the nucleus by a straight line that is fitted to the measured shifts of 11 sites. Four of those are complex ions, which we calculated in salts of our own choice. We haven't compared this nucleus's calculated couplings with measured ones.", "Spin–orbit coupling is left out, which can move the gradients at and beside Hg. In our tests it moved some heavy elements' by next to nothing, and Bi's in Bi₂Se₃ by over half.", "The gradients are those of the magnetic state, whose order, uneven filling of the orbitals or slight distortion can give a site a gradient or an asymmetry that the structure's symmetry forbids.", "The gradient at Ru depends on how its open d shell is filled, which spin–orbit coupling, left out here, can change. In our tests on four salts of Fe with nearly degenerate d orbitals, the splittings were mostly 1.6 to 3 times too large.", "The remaining notes are on the crystal's structure and ground state.", "The ground state's band edges weren't searched for again with spin–orbit coupling, so its gap with that may be too wide. The ground state's two gaps alone don't show whether spin–orbit coupling has inverted the bands.", "The magnetic orders were compared without spin–orbit coupling, which is strong on Ru, and can change which is lowest.", "r²SCAN can choose the wrong magnetic order, or give one to a crystal that really has none."], "caution": "The crystal's structure or ground state is in some doubt; see the notes after the results.", "values": {"sites": {"Ru": {"isomer_shift_mm_per_s": 0.03, "quadrupole_coupling_mm_per_s": -0.08, "Vzz_1e21_V_per_m2": -1.02, "asymmetry": 0.31, "Vzz_axis": "along ⟨111⟩", "contact_hyperfine_field_T": null}}}, "structure": {"origin_choice": 2, "cell": {"a": 10.225}, "sites": [["Hg", "16c", 0, 0, 0], ["Ru", "16d", 0.5, 0.5, 0.5], ["O", "8a", 0.125, 0.125, 0.125], ["O", "48f", 0.4333, 0.125, 0.125]], "relaxed_in": "r²SCAN", "starting_structure": "a measured one from the Crystallography Open Database"}, "ground_state": {"method": "r²SCAN", "program": "dft", "energy_above_hull_meV_per_atom": 0, "magnetic_order": "antiferromagnetic"}, "notes_on_the_results": {"notes": ["At Ru the calculation gives a contact hyperfine field of size 40.4 T.", "By Löwdin's projections, Ru's d orbitals hold 5.96 electrons, and dxy + dx²−y² − (dxz + dyz)/2 − dz² is −0.01, with z along the axis of Vzz. These counts move charge from anions to cations, so they compare only between sites with like neighbours, and to about 0.03 electron. A positive imbalance makes Vzz more positive, but uneven p orbitals, which aren't counted, often outweigh it.", "The remaining notes are on the crystal's structure and ground state.", "In its magnetic order, a distortion shifts atoms by up to 0.05 Å, which is averaged out in the structure that is given.", "Without a U, the gap in r²SCAN of a compound with moments on an open d shell can be several times too narrow."]}, "run_times": {"this_property": ["r²SCAN single point with electric field gradients, 2 runs (44 atoms, spin-polarised): 1.8 min (96 k-points) and 2.6 min (245 k-points) on 16 vCPUs (AMD EPYC).", "r²SCAN single point (44 atoms, 245 k-points, spin-polarised): 3.0 min on 16 vCPUs (AMD EPYC).", "Together these used 2.0 vCPU-hours."]}}